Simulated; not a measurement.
{"formula": "LiLa2HfS5", "space_group": "Cmc2_1", "property": "band gap", "method": {"name": "HSE06, without phonons or spin–orbit coupling", "program": "dft", "known_error": "In our tests HSE06 closed several narrow gaps, of up to 0.3 eV, and an optical one of 0.75 eV. A zero can also be false where the real crystal has a lower symmetry."}, "notes": ["The calculation keeps the crystal's symmetry, so it could miss a gap that needs orbitals or charges to order, or atoms to pair."], "structure": {"cell": {"a": 3.942, "b": 16.541, "c": 11.778}, "sites": [["Li", "4a", 0, 0.0463, 0], ["La", "4a", 0, 0.3696, 0.149], ["La", "4a", 0, 0.3887, 0.7625], ["Hf", "4a", 0, 0.3036, 0.4414], ["S", "4a", 0, 0.0044, 0.6811], ["S", "4a", 0, 0.1466, 0.451], ["S", "4a", 0, 0.1904, 0.0892], ["S", "4a", 0, 0.2124, 0.7949], ["S", "4a", 0, 0.4475, 0.4021]], "relaxed_in": "r²SCAN", "starting_structure": "a calculated one from the Alexandria database"}, "values": {"band_gap_eV": 0.0}, "ground_state": {"method": "r²SCAN", "program": "dft", "energy_above_hull_meV_per_atom": 41, "band_gap_eV": 0.0, "band_gap_with_spin_orbit_eV": 0.0, "magnetic_order": "none"}, "run_times": {"this_property": ["HSE06 single point with band energies (18 atoms, 81 k-points, bands at 13 k-points): 88 s on 32 vCPUs (Intel Xeon)."]}}